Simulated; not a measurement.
{"formula": "Cr2CoPt9", "space_group": "P4/mmm", "property": "magnetic ground state among collinear orders", "method": {"name": "r²SCAN", "program": "dft", "known_error": "On metals of V to Ni other than oxides and halides in our tests, it told rightly whether a magnet has a net moment or is an antiferromagnet in 82 of 96, made strong magnets' net moments 14% too large on average, and gave moments to 13 of 22 that have no magnetic order. Its competing phases and elements may have used any of our builds. Put on one zero, their energies agreed within 0.13 meV per atom in nine of ten, but about one magnetic run in fifty ended in another state."}, "notes": ["The moments are spins alone, and a site's is that within a sphere whose radius is about 0.4 of its atom's shortest bond.", "The values with spin–orbit coupling rest on a further run, with no atom moved and the spins started along c. All the others leave it out.", "Plain r²SCAN's moments in the antiferromagnetic metals that we tested were about right where the measured ones are large, but 1 to 2 μB too high where those are about 2 μB or less. Plain r²SCAN also gives moments, small or large, to many metals that have no magnetic order."], "caution": "Some of these results are doubtful; see the notes after them.", "structure": {"cell": {"a": 3.897, "c": 11.652}, "sites": [["Cr", "2g", 0, 0, 0.3324], ["Co", "1a", 0, 0, 0], ["Pt", "1c", 0.5, 0.5, 0], ["Pt", "2e", 0, 0.5, 0.5], ["Pt", "2h", 0.5, 0.5, 0.3316], ["Pt", "4i", 0, 0.5, 0.1645]], "relaxed_in": "r²SCAN", "starting_structure": "a calculated one from the Alexandria database"}, "values": {"magnetic_order": "antiferromagnetic", "kind_of_order_is_decided_in_this_method": true, "net_moment_μB_per_formula_unit": 0.0, "site_moments_μB": {"Cr": [3.23, -3.23], "Co": [2.32, -2.32]}, "with_spin_orbit": {"sizes_of_spin_moments_μB": {"Cr": 3.22, "Co": 2.3}}, "without_it_on_the_same_k_points": {"sizes_of_spin_moments_μB": {"Cr": 3.24, "Co": 2.31}}, "list_of_orders": [{"order": "the ground state's order (spins opposed in all of the Cr–Cr pairs at 3.86 Å, all at 3.88 Å and none of the Co–Cr pairs at 3.92 Å)", "energy_meV_per_magnetic_atom": -28}, {"order": "Co opposed to Cr (spins opposed in none of the Cr–Cr pairs at 3.86 Å, none at 3.88 Å and all of the Co–Cr pairs at 3.92 Å)", "energy_meV_per_magnetic_atom": -17.8}, {"order": "parallel spins", "energy_meV_per_magnetic_atom": 0}]}, "ground_state": {"method": "r²SCAN", "program": "dft", "energy_above_hull_meV_per_atom": 0}, "notes_on_the_results": {"notes": ["By their coarse meshes of k-points, the list's energies can be several meV off.", "Spins are parallel out to 3.87 Å, and opposed in all of the Co–Co pairs at 3.90 Å and in all of the Cr–Cr pairs at 3.90 Å.", "This is the lowest state found from 13 collinear starts. The list's distances and energies, per Cr or Co atom, are from rougher runs with fewer k-points, on the structure relaxed from parallel spins. With the two compared states relaxed and with the full k-points, this state lies 30 meV per Cr or Co atom below parallel spins. The list leaves out further states, from +2.8 up."]}}